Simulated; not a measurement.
{"formula": "BaW2TeO9", "space_group": "P2_1", "property": "point defect", "of": {"defect": "La on Ba's site"}, "method": {"name": "HSE06 supercell at one k-point, with the atoms held where r²SCAN left them after a search in PBEsol, and corrected for its size", "program": "VASP 6.6.1, with our DFT code for the band gap and the permittivities, and pydefect 0.10.1 for the correction"}, "notes": ["Charges from +1 to −1 were calculated, in a supercell of 104 atoms whose images lie 11.6 Å apart. There, at one mean-value k-point, away from Γ, VASP relaxed eleven defect structures with PBEsol, and then, with r²SCAN, the best at each charge that the defect held. A relaxation stops, often at its first step in the second functional, once it is predicted to gain under 4 meV more in the first or 8 meV in the second, and that gain is counted. One that runs out of steps may have up to 50 meV left. The size correction (after Kumagai and Oba) uses a static permittivity of 13 to 23 by axis.", "Only the nearest neighbours are listed, so longer bonds may be left out.", "In such a compound of W, HSE06's gap may be too wide as well as too narrow, and the levels' depths err with it.", "The remaining notes are on the crystal's structure and ground state.", "A real form can lie above another if it is made at high pressure or temperature. DFT can also misrank two forms, as r²SCAN puts rutile above anatase, and hcp Co above bcc.", "In a wide-gap oxide of Ti, V, Nb, Ta, Mo or W, the gap in r²SCAN is typically 0 to 15% below the measured edge of absorption, by our tests."], "caution": "Some of these results are doubtful; see the notes after them.", "values": {"host_band_gap_eV": 4.61, "stable_charges": [1, 0], "further_charges_may_be_stable": true, "transition_levels": [{"charges": "+1/0", "above_valence_band_eV": 3.89, "below_conduction_band_eV": 0.72}]}, "structure": {"cell": {"a": 5.518, "b": 7.471, "c": 8.914, "beta": 90.38}, "sites": [["Ba", "2a", 0.2339, 0, 0.4372], ["W", "2a", 0.2797, 0.5201, 0.2638], ["W", "2a", 0.2777, 0.6985, 0.8243], ["Te", "2a", 0.1231, 0.2588, 0.9134], ["O", "2a", 0.0117, 0.144, 0.7037], ["O", "2a", 0.0399, 0.4813, 0.8289], ["O", "2a", 0.0494, 0.3413, 0.1254], ["O", "2a", 0.2074, 0.6779, 0.0564], ["O", "2a", 0.2123, 0.7195, 0.6314], ["O", "2a", 0.2692, 0.3719, 0.416], ["O", "2a", 0.4668, 0.9047, 0.8562], ["O", "2a", 0.4826, 0.0463, 0.1712], ["O", "2a", 0.478, 0.6844, 0.3334]], "relaxed_in": "r²SCAN", "starting_structure": "a measured one from the Crystallography Open Database"}, "ground_state": {"method": "r²SCAN", "program": "our DFT code", "energy_above_hull_meV_per_atom": 8, "magnetic_order": "none"}, "notes_on_the_results": {"notes": ["VASP then ran HSE06 on three of the defect's structures and on the perfect cell, with the atoms held. Those are the states that were stable in r²SCAN or might become so, with any other spin that lay lowest in PBEsol but that neither of the two could hold, and the hybrid hasn't tested any other charge. The valence-band top is the perfect cell's highest level, moved by r²SCAN's step from its k-point to the true top, and the gap of 4.6 eV is HSE06's by our DFT code. These values leave out spin–orbit coupling, which narrows the ground state's gap by 0.08 eV.", "As the Fermi level rises through the gap, the defect's charge goes from +1 to 0. (+1/0) lies 3.89 eV above the valence-band top and 0.72 eV below the conduction-band bottom. No negative state was found to be stable in the gap (but no starting structure put a second electron into the first one's distortion).", "Counting from the valence-band top, the study from r²SCAN's energies, in the same gap, has (+1/0) at 3.64 eV. That study's energy at a charge of 0 isn't plain r²SCAN's, whose self-interaction tends to spread a carrier. The trapped electron's energy is taken from its orbital, as calculated in the same structure without that carrier.", "At a charge of +1, it has 10 O at 2.53 to 3.31 Å, where Ba had 11 O at 2.72 to 3.23 Å (of which 1 O is now 3.79 Å away), and lies 0.4 Å off the site. At a charge of 0, with one unpaired electron and 73% of the atoms' spin on one W, it has 9 O at 2.47 to 3.18 Å, where Ba had 11 O at 2.72 to 3.23 Å (of which 2 O are now 3.22 to 3.82 Å away), and lies 0.5 Å off the site.", "With self-interaction taken out, the study in r²SCAN traps an electron 0.97 eV from the conduction-band bottom, at a charge of 0. Methods can differ by half an eV or more on such a carrier, even on one structure.", "Where La has a partly filled d or f shell, its levels are less sure, since its structures and spins come from semilocal functionals, and a hybrid too can misplace such a shell. At a charge of −1 the extra electrons spread widely from each of the search's usual starting structures that settled in PBEsol, whose conduction band lies too low. A DX centre isn't ruled out.", "The remaining notes are on the crystal's structure and ground state.", "The crystal lies 8 meV per atom above another structure of this formula, in space group Pnma."], "on_the_method": {"known_error": "Twenty donors' levels were 0.13 eV from measured ones on average, but the eight deeper than 0.1 eV were 0.3 off and the worst 1.2."}}, "run_times": {"this_property": ["Our DFT code, HSE06 single point with band energies (26 atoms, 16 k-points, bands at 5 k-points): 3.2 min on 16 vCPUs (AMD EPYC).", "Our DFT code, r²SCAN single point with band energies (26 atoms, 48 k-points, bands at 4 k-points): 15 s on 16 vCPUs (AMD EPYC).", "Our DFT code, r²SCAN DFPT Γ-point phonons, permittivity and Born charges with their ground state (26 atoms, 24 k-points, further k-points of its own for the field's response): 88 s on 16 vCPUs (AMD EPYC).", "pydefect, finite-size charge corrections, 19 runs: 2 to 5 s each on 4 vCPUs (AMD EPYC), summing to 58 s.", "Its runs, timed or not, include those on the perfect crystal, and the semilocal search for the defect's structures."]}}